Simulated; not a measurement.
{"formula": "ZnCr5S8", "space_group": "I-4m2", "property": "infrared spectrum", "method": {"name": "PBEsol+U (U = 2.8 eV on Cr), from the harmonic vibrations at Γ and the Born charges", "program": "dft", "known_error": "In our tests of r²SCAN on 200 measured infrared and Raman lines of 41 crystals, half of the frequencies were within 1.6% and nine in ten within 7%, soft ones worst, but no intensity was compared with a measurement; none of those tests was on a magnet or was in PBEsol+U."}, "notes": ["By symmetry, the optical modes are 6A1 + 3B1, seen in Raman spectra alone; 7B2 + 10E, seen in both Raman and infrared spectra; and 3A2, seen in neither.", "Only a few kinds of bond are examined in naming a mode's motion, so it may also stretch others.", "The lines are at their harmonic, transverse frequencies. Stability away from Γ wasn't calculated. Intensities are areas, averaged over directions and for a mole of the formula as it's written. A relative one has the largest as 100, and is null where symmetry forbids the line. Brackets give the direction of the field that is absorbed. Only the main shares of the kinetic energy are given.", "The remaining notes are on the crystal's structure and ground state.", "r²SCAN can choose the wrong magnetic order, or give one to a crystal that really has none."], "caution": "Some of these results are doubtful; see the notes after them.", "structure": {"cell": {"a": 7.228, "c": 9.652}, "sites": [["Zn", "2a", 0, 0, 0], ["Cr", "2c", 0, 0.5, 0.25], ["Cr", "8i", 0.2506, 0, 0.3755], ["S", "8i", 0.2195, 0, 0.6263], ["S", "8i", 0.2746, 0, 0.1282]], "relaxed_in": "r²SCAN", "starting_structure": "a calculated one from the Alexandria database"}, "values": {"infrared_active_lines": 17, "strongest_line_cm-1": null}, "ground_state": {"method": "r²SCAN", "program": "dft", "energy_above_hull_meV_per_atom": 19, "magnetic_order": "ferromagnetic"}, "notes_on_the_results": {"notes": ["In r²SCAN the gap is under 0.3 eV, so the crystal was relaxed again in PBEsol+U, with a U of 2.8 eV on Cr. These results are for that crystal, and the structure that is given is the one from which it began. The new cell is 1.2% smaller, and its gap on the k-mesh is 0.05 eV. In PBEsol+U the gap is only 0.05 eV, under our limit of 0.1 eV, below which the response to a field may not be converged. So the spectrum's numbers are only as calculated, and none but the number of lines counts as a value.", "The second strongest line, at 333 cm⁻¹, is 85% as strong as the strongest, so a small error could make them change places.", "The Born charges, as means over directions and each element's atoms, are 2.17 for Zn, 1.74 for Cr and −1.36 for S. A line's dipole needn't follow from the mean Born charges, since their principal values run from 1.06 to 2.82 for Cr and from −1.78 to −0.75 for S.", "The highest longitudinal wave lies at 383 cm⁻¹.", "The remaining notes are on the crystal's structure and ground state.", "The crystal's relaxation began in space group F-43m with 14 atoms in the primitive cell, and didn't keep that symmetry.", "The gap depends on the magnetic order: on the k-points of the final runs in r²SCAN, an order with opposed spins at +6.9 meV per Cr has a gap about 0.5 eV wider than the given order's.", "Calculated moments can open a gap as narrow as this crystal's in one that is really a metal, as r²SCAN's do in TaSe₂, though a real gap may also be wider."]}, "run_times": {"this_property": ["r²SCAN+U single point, 6 runs (28 atoms, 36 k-points, spin-polarised): 45 s to 1.8 min each on 4 vCPUs (AMD EPYC), summing to 7.3 min.", "r²SCAN+U single point, 2 runs (28 atoms, spin-polarised): 24 s (72 k-points) and 26 s (128 k-points) on 16 vCPUs (AMD EPYC).", "r²SCAN+U search for the lowest filling of the orbitals (28 atoms, 4 k-points, spin-polarised, light settings): 39 s on 4 vCPUs (AMD EPYC).", "r²SCAN+U relaxation (28 atoms, 36 k-points, spin-polarised, 6 steps): 35 s on 16 vCPUs (AMD EPYC).", "PBEsol+U single point, 7 runs (spin-polarised): from 34 s (14 atoms, 7×7×7 k-mesh) to 86 s (28 atoms, 36 k-points) on 4 vCPUs (AMD EPYC), summing to 6.5 min.", "PBEsol+U single point (28 atoms, 192 k-points, spin-polarised): 35 s on 16 vCPUs (AMD EPYC).", "PBEsol+U search for the lowest filling of the orbitals (28 atoms, 4 k-points, spin-polarised, light settings): 30 s on 4 vCPUs (AMD EPYC).", "PBEsol+U relaxation (28 atoms, 72 k-points, spin-polarised, 6 steps): 40 s on 16 vCPUs (AMD EPYC).", "PBEsol+U single point with band energies, 2 runs (14 atoms, 7×7×7 k-mesh, spin-polarised): 15 s (bands at 12 k-points) and 27 s (bands at 107 k-points) on 16 vCPUs (AMD EPYC).", "PBEsol+U DFPT Γ-point phonons, permittivity and Born charges with their ground state (14 atoms, 144 k-points, further k-points of its own for the field's response, spin-polarised): 2.7 min on 16 vCPUs (Intel Xeon).", "Together these used 2.6 vCPU-hours."]}}